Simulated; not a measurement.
{"formula": "Y2MnSe4", "space_group": "Fd-3m", "property": "band gap and magnetic moments under pressure", "method": {"name": "r²SCAN+rVV10, from cells of slightly less and more volume with the shape and atoms relaxed, at 0 K", "program": "dft", "known_error": "In our tests of r²SCAN on nine mostly stiff crystals without moments, the gap's dE/d ln V was on average 1.0 eV from the measured one and its dE/dP 7 meV per GPa, though a soft crystal's error per GPa can be many times that, and those tests say nothing of a magnet's slopes."}, "notes": ["The remaining notes are on the crystal's structure and ground state.", "Without a U, the gap in r²SCAN+rVV10 of a compound with moments on an open d shell can be several times too narrow.", "r²SCAN+rVV10 can choose the wrong magnetic order, or give one to a crystal that really has none."], "values": {"gap_slope_with_pressure_meV_per_GPa": -40.5, "gap_slope_with_log_volume_eV": 2.42, "least_direct_gap_slope_with_log_volume_eV": 2.42, "log_moment_slope_with_log_volume": 0.07, "hydrostatic_bulk_modulus_GPa": 59.8}, "structure": {"origin_choice": 2, "cell": {"a": 11.53}, "sites": [["Y", "16c", 0, 0, 0], ["Mn", "8b", 0.375, 0.375, 0.375], ["Se", "32e", 0.247, 0.247, 0.247]], "relaxed_in": "r²SCAN+rVV10", "starting_structure": "a calculated one, made by putting other elements into a structure from the Materials Project or the Crystallography Open Database and relaxing it with the learned potential PET-OMat"}, "ground_state": {"method": "r²SCAN+rVV10", "program": "dft", "energy_above_hull_meV_per_atom": 20, "band_gap_eV": 1.51, "magnetic_order": "antiferromagnetic"}, "notes_on_the_results": {"notes": ["With 2% less and more volume (steps of 0.02 in ln V), and the shape and atoms relaxed, in the same magnetic order, the pressure changes by +1.25 and −1.14 GPa, which is a bulk modulus of 59.8 GPa.", "The r²SCAN+rVV10 gap changes by −50 meV when squeezed and by +47 meV when stretched, so dE/d ln V is 2.42 eV and dE/dP is −40.5 meV per GPa.", "The gap stays direct, so the least direct gap has nearly the same slope.", "The integral of the spin density's size, which is 0.71 μB per atom, changes by −0.15% when squeezed and by +0.14% when stretched, so d ln m/d ln V is 0.07."]}, "run_times": {"this_property": ["r²SCAN+rVV10 relaxation in a fixed cell, 8 runs (28 atoms, 64 k-points, spin-polarised): from 43 s (1 step) to 75 s (3 steps) on 16 vCPUs (AMD EPYC), summing to 8.2 min.", "r²SCAN+rVV10 single point with band energies, 3 runs (28 atoms, 64 k-points, spin-polarised): from 37 s (bands at 19 k-points) to 55 s (bands at 33 k-points) on 16 vCPUs (AMD EPYC), summing to 2.2 min.", "Together these used 2.8 vCPU-hours."]}}